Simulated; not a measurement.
{"formula": "Cr3Ti3Nb2O16", "space_group": "P1", "property": "Bader charges", "method": {"name": "r²SCAN+U (U = 1 eV on Cr and 1.4 eV on Ti), with Bader's analysis of the density", "program": "our DFT code", "known_error": "In our tests on over 100 crystals, our DFT code's and VASP's mean charges of an element differed by 0.01 e in the median, and by about 0.3 e at most, in perchlorates, where our DFT code's match a calculation with all the electrons."}, "notes": ["Sites are numbered by element in the order of the structure's list, and are given only where an element's atoms differ by 0.05 e or more.", "A Bader charge is not an oxidation state: in a salt it's usually smaller, and in an alloy it also counts how the atoms share the space.", "Our own script averages the atoms' charges, and gives any maximum of the density on a bond between two like atoms of a non-metal or metalloid to those atoms.", "The remaining notes are on the crystal's structure and ground state.", "In our tests on oxides, the gap in r²SCAN with a U missed measured ones by 0.5 eV on average, and was about as often too wide as too narrow.", "r²SCAN+U can choose the wrong magnetic order, or give one to a crystal that really has none."], "caution": "The crystal's structure or ground state is in some doubt; see the notes after the results.", "structure": {"cell": {"a": 5.869, "b": 5.9, "c": 9.233, "alpha": 90.34, "beta": 90.86, "gamma": 119.73}, "sites": [["Cr", "1a", 0, 0, 0], ["Cr", "1a", 0.0145, 0.5016, 0.0127], ["Cr", "1a", 0.1745, 0.8231, 0.4996], ["Ti", "1a", 0.4932, 0.4854, 0.0052], ["Ti", "1a", 0.6684, 0.3129, 0.5102], ["Ti", "1a", 0.6585, 0.8162, 0.5113], ["Nb", "1a", 0.1522, 0.3044, 0.2879], ["Nb", "1a", 0.4874, 0.9868, 0.7896], ["O", "1a", 0.0043, 0.4819, 0.3909], ["O", "1a", 0.1603, 0.3357, 0.899], ["O", "1a", 0.1706, 0.829, 0.8915], ["O", "1a", 0.3117, 0.6188, 0.1272], ["O", "1a", 0.3175, 0.1897, 0.126], ["O", "1a", 0.3626, 0.1372, 0.6278], ["O", "1a", 0.3617, 0.7008, 0.6289], ["O", "1a", 0.4904, 0.4816, 0.3912], ["O", "1a", 0.5113, -0.0091, 0.3965], ["O", "1a", 0.657, 0.8247, 0.8911], ["O", "1a", 0.6616, 0.3174, 0.8926], ["O", "1a", 0.7946, 0.133, 0.6298], ["O", "1a", 0.8375, 0.6549, 0.5994], ["O", "1a", 0.8445, 0.6629, 0.0947], ["O", "1a", 0.8833, 0.1915, 0.1268], ["O", "1a", 0.9999, 0.9882, 0.389]], "relaxed_in": "r²SCAN+U (U = 1 eV on Cr and 1.4 eV on Ti)", "starting_structure": "a calculated one from the Materials Project"}, "values": {"mean_charges_e": {"Cr": 1.94, "Ti": 2.37, "Nb": 2.87, "O": -1.17}, "charges_of_unlike_sites_e": {"Cr1": 1.9, "Cr2": 2.04, "Cr3": 1.87, "O1": -1.21, "O2": -1.12, "O3": -1.17, "O4": -1.1, "O5": -1.16, "O6": -1.17, "O7": -1.16, "O8": -1.24, "O9": -1.18, "O10": -1.21, "O11": -1.2, "O12": -1.17, "O13": -1.18, "O14": -1.1, "O15": -1.12, "O16": -1.2}, "mean_basin_volumes_Å3": {"Cr": 7.5, "Ti": 6.9, "Nb": 9.2, "O": 13.5}}, "ground_state": {"method": "r²SCAN+U", "program": "our DFT code", "energy_above_hull_meV_per_atom": 113, "magnetic_order": "ferromagnetic", "kind_of_order_is_decided_in_this_method": false}, "notes_on_the_results": {"notes": ["The remaining notes are on the crystal's structure and ground state.", "The magnetic order is undecided, since the lowest states are too close to rank with confidence.", "The gap depends on the order: in r²SCAN+U and on the same k-points, another state, with opposed spins and no net moment, has a gap that is 0.05 eV wider."]}, "run_times": {"this_property": ["Our DFT code, r²SCAN+U single point with Bader charges (24 atoms, 192 k-points, spin-polarised): 3.1 min on 16 vCPUs (AMD EPYC)."]}}